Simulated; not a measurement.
{"material": "amorphous SiO₂/largely crystalline HfO₂ with an oxide layer of 75% Pb and 25% V", "family": "dipole layers between amorphous silica and largely crystalline hafnia", "design": {"dopant": "Pb", "codopant": "V", "share": 25}, "added_cations_1e14_per_cm2": {"Pb": 5.44, "V": 1.81}, "method": "Learned potentials made this structure. NEP89 quenched the two films, and PET-MAD relaxed them, and then, with every mass set to 25 u, melted the middle of the stack at 5000 K, held it at 3200 K for 4.5 ps, cooled it to 1400 K in 9 ps and then to 100 K, and relaxed it. r²SCAN at 500 eV (PAW, Γ point, dipole correction) then relaxed it for up to 12 steps, towards 0.12 eV/Å. Atoms tagged 0 stayed where the potentials put them, and those tagged 2 moved as one body. The undoped stacks' and crystalline oxides' values were calculated beforehand in the DFT code, with the same PAW files. A threshold shift is the vacuum step of a blank, which is the same stack with a layer of HfO₂, less this stack's.", "check_against_measurements": "This method missed its check: for six elements, differences between mean shifts were 0.32 V off, where 0.25 was allowed and predicting no change gives 0.44. That supports a large change's direction, and not its size. The other quantities are unchecked. No measured shift was compared for Pb. No measured shift was compared for V.", "limits": "There is no silicon channel, gate metal or fixed charge, and the layer was put at the interface by hand. The potentials have no explicit long-range electrostatics. PET-MAD's energies favour large dipoles more than r²SCAN's do, so it probably exaggerates differences between layers. The slab's free faces can set its gap. The melt's height is fixed by an assumed volume for each oxide, which the added thickness mostly repeats.", "note": "This is one small glass. Its step scatters from glass to glass by 0.6 to 1.2 V, depending on the layer, so only the mean of many is a prediction. A state's shares are as the DFT code divides it among the atoms, and another division would give other shares.", "zero_of_the_shifts": "The blank only adds HfO₂ to HfO₂, which should shift nothing, yet its vacuum step lies 0.26 ± 0.05 V from that of the stack with no layer, for an unknown cause. So the zero of these shifts is unsure by about that much, and those from the blank were mostly more negative than the measured ones.", "threshold_shift_of_all_cells_V": {"mean": -0.784, "standard_error": 0.07, "cells": 127, "mean_from_the_stack_with_no_layer": -0.523}, "r2SCAN": {"vacuum_step_hafnia_less_silica_eV": -0.521, "slab_gap_eV": 3.005, "highest_filled_state_shares": {"O": 0.95, "Si": 0.0, "Hf": 0.05, "Pb": 0.0, "V": 0.0}, "lowest_empty_state_shares": {"O": 0.26, "Si": 0.0, "Hf": 0.04, "Pb": 0.02, "V": 0.68}, "threshold_shift_V": -0.907, "largest_force_left_eV_per_angstrom": 0.083, "dopants": {"Pb": {"effective_coordination_number": 3.71, "oxygen_bond_angstrom": 2.356, "share_of_its_oxygens_on_Si": 0.2, "share_of_its_oxygens_on_Hf": 0.6}, "V": {"effective_coordination_number": 3.86, "oxygen_bond_angstrom": 1.707, "share_of_its_oxygens_on_Si": 0.0, "share_of_its_oxygens_on_Hf": 0.5}}, "Si_O_Si_bridges": 46, "oxygens_on_one_Si": 4, "O_O_bonds": 0}, "structure_from_the_learned_potentials": {"cell_angstrom": [10.5, 10.5, 30.0], "elements": "O Si Si Si O O O Si O O O Si Si O Si O Si Si Si O Si O O Si O O O Si Si O O O O O Si O O Si O O Si O O O O Si O O Si O O O O Si O Si O O O Si Si O O Si O O O O O O O O O O O O O O O Hf O O O Hf O O O Hf O O Hf O Hf O O O O Hf O O O Hf O O Hf O O Hf Hf Hf O O O Hf O Hf O O O O O Hf Hf Hf Hf O O O Hf Hf O O Hf O O O Hf Hf Hf O Hf O O O Pb Pb O O Pb V O O Pb V O O O O O O Pb O Pb", "tags": "0011110000011011100100011010011000111010011111001101010011111000110111101221211111121212122121112112222112212112212122121212211112221222112122211111111111111111111", "positions_angstrom": [[3.377, 3.662, 6.022], [4.443, 4.417, 7.006], [7.126, 6.508, 9.214], [4.051, 0.341, 12.444], [7.518, 6.99, 12.439], [0.447, 5.666, 11.805], [4.053, 10.207, 8.471], [3.452, 9.07, 7.468], [10.32, 10.194, 5.836], [0.429, 7.787, 7.119], [9.6, 4.135, 7.334], [3.853, 8.018, 11.902], [4.903, 9.912, 9.813], [0.727, 4.237, 5.379], [6.785, 1.183, 13.23], [4.558, 0.494, 10.93], [0.808, 7.226, 11.456], [1.226, 7.245, 8.468], [0.24, 4.218, 8.452], [7.17, 2.603, 13.91], [5.361, 7.169, 6.951], [0.87, 9.965, 8.291], [9.397, 2.346, 5.345], [8.491, 7.869, 11.498], [0.713, 0.985, 10.321], [4.699, 8.564, 6.564], [7.271, 1.227, 11.637], [9.644, 3.925, 5.747], [10.428, 0.563, 8.966], [2.295, 7.541, 12.018], [8.963, 0.224, 9.598], [4.219, 6.012, 6.884], [7.773, 5.666, 7.978], [6.551, 6.678, 5.959], [1.835, 1.737, 11.183], [4.52, 3.868, 11.363], [10.325, 3.836, 9.95], [0.819, 9.331, 6.791], [7.297, 10.476, 14.126], [2.749, 7.837, 8.306], [1.814, 3.294, 6.225], [8.324, 7.354, 9.945], [2.53, 0.923, 12.41], [3.996, 9.281, 12.905], [6.3, 4.924, 13.175], [6.254, 6.038, 12.042], [6.019, 4.172, 6.614], [0.948, 5.666, 8.564], [7.693, 0.063, 10.577], [6.49, 10.086, 9.576], [9.992, 1.498, 7.713], [10.004, 7.926, 12.115], [1.41, 1.772, 5.815], [3.608, 3.732, 10.06], [2.364, 9.515, 6.34], [7.235, 5.285, 6.469], [4.793, 6.76, 12.325], [2.868, 2.274, 10.068], [0.743, 7.731, 9.932], [0.932, 4.34, 11.049], [6.302, 3.872, 14.407], [4.112, 3.984, 8.531], [5.928, 7.349, 8.478], [10.37, 1.303, 6.131], [6.449, 5.685, 10.459], [1.19, 3.037, 11.972], [1.483, 3.366, 7.823], [7.992, 9.368, 11.609], [4.4, 8.488, 10.453], [6.891, 4.476, 15.772], [2.356, 4.77, 10.404], [8.346, 4.826, 5.352], [3.355, 5.962, 18.937], [3.382, 5.372, 22.837], [10.381, 0.122, 22.834], [4.749, 3.474, 14.672], [6.88, 7.9, 22.647], [9.175, 3.101, 16.288], [0.773, 3.874, 14.686], [3.331, 7.66, 20.359], [5.14, 6.723, 21.017], [2.996, 0.794, 18.297], [4.628, 6.689, 16.374], [10.382, 3.898, 24.223], [1.824, 9.23, 20.137], [8.63, 2.605, 24.594], [3.126, 2.878, 19.675], [1.631, 1.235, 23.117], [0.492, 3.697, 19.8], [5.13, 7.857, 24.603], [3.382, 3.897, 24.22], [8.156, 4.158, 19.711], [5.133, 1.234, 23.117], [8.854, 9.3, 20.322], [1.604, 6.773, 21.043], [6.748, 0.148, 19.478], [3.38, 2.646, 22.634], [6.799, 2.294, 20.201], [5.126, 1.403, 20.996], [1.635, 5.045, 24.654], [3.381, 0.119, 22.831], [8.631, 6.49, 23.134], [1.63, 2.604, 24.588], [10.086, 1.308, 14.327], [7.646, 3.786, 17.544], [8.632, 10.301, 24.651], [10.382, 5.374, 22.842], [1.736, 2.997, 18.099], [10.38, 9.154, 24.23], [6.576, 9.042, 20.618], [6.849, 7.674, 19.288], [5.131, 2.604, 24.589], [10.374, 2.65, 22.636], [6.879, 5.765, 20.26], [5.132, 5.044, 24.653], [9.952, 5.388, 19.192], [10.372, 7.901, 22.648], [8.628, 7.858, 24.609], [8.739, 5.553, 17.613], [6.88, 2.648, 22.635], [1.617, 1.204, 21.08], [8.631, 1.238, 23.12], [8.648, 0.102, 18.665], [5.133, 6.486, 23.131], [6.883, 3.897, 24.222], [0.06, 0.866, 18.949], [1.943, 7.004, 16.398], [6.202, 5.351, 18.345], [0.077, 8.234, 20.576], [3.381, 9.153, 24.226], [6.883, 5.373, 22.839], [1.632, 10.3, 24.648], [10.4, 2.043, 20.576], [5.13, 10.3, 24.649], [1.628, 7.858, 24.601], [8.633, 5.046, 24.655], [4.45, 4.19, 18.963], [3.384, 0.705, 20.239], [6.881, 9.152, 24.229], [8.734, 9.745, 16.967], [1.631, 6.487, 23.131], [6.882, 0.12, 22.834], [3.379, 7.898, 22.646], [8.536, 1.48, 21.026], [9.201, 9.73, 14.745], [6.884, 7.088, 16.979], [0.014, 7.265, 18.894], [3.382, 3.664, 17.212], [3.407, 4.535, 13.25], [3.312, 6.908, 17.356], [3.462, 8.376, 18.234], [1.197, 1.827, 16.529], [0.026, 5.774, 15.809], [0.015, 2.523, 15.394], [8.796, 6.406, 20.905], [5.801, 2.775, 18.222], [0.744, 4.697, 17.626], [8.146, 2.03, 18.474], [4.548, 9.37, 20.531], [5.121, 1.117, 13.337], [1.474, 9.789, 17.685], [5.704, 4.06, 20.556], [4.481, 1.843, 16.418]]}, "structure_after_r2SCAN": {"cell_angstrom": [10.5, 10.5, 30.0], "elements": "O Si Si Si O O O Si O O O Si Si O Si O Si Si Si O Si O O Si O O O Si Si O O O O O Si O O Si O O Si O O O O Si O O Si O O O O Si O Si O O O Si Si O O Si O O O O O O O O O O O O O O O Hf O O O Hf O O O Hf O O Hf O Hf O O O O Hf O O O Hf O O Hf O O Hf Hf Hf O O O Hf O Hf O O O O O Hf Hf Hf Hf O O O Hf Hf O O Hf O O O Hf Hf Hf O Hf O O O Pb Pb O O Pb V O O Pb V O O O O O O Pb O Pb", "tags": "0011110000011011100100011010011000111010011111001101010011111000110111101221211111121212122121112112222112212112212122121212211112221222112122211111111111111111111", "positions_angstrom": [[3.377, 3.662, 6.022], [4.443, 4.417, 7.006], [7.132, 6.514, 9.21], [4.118, 0.362, 12.45], [7.549, 6.993, 12.415], [0.469, 5.682, 11.789], [4.053, 10.207, 8.471], [3.452, 9.07, 7.468], [10.32, 10.194, 5.836], [0.429, 7.787, 7.119], [9.6, 4.135, 7.334], [3.871, 8.036, 11.9], [4.914, 9.928, 9.807], [0.727, 4.237, 5.379], [6.894, 1.203, 13.201], [4.599, 0.514, 10.928], [0.822, 7.242, 11.449], [1.226, 7.245, 8.468], [0.24, 4.218, 8.452], [7.284, 2.645, 13.823], [5.361, 7.169, 6.951], [0.87, 9.965, 8.291], [9.397, 2.346, 5.345], [8.505, 7.88, 11.474], [0.726, 0.968, 10.328], [4.699, 8.564, 6.564], [7.319, 1.243, 11.592], [9.644, 3.925, 5.747], [10.428, 0.563, 8.966], [2.307, 7.572, 12.009], [8.973, 0.198, 9.579], [4.219, 6.012, 6.884], [7.773, 5.666, 7.978], [6.551, 6.678, 5.959], [1.853, 1.737, 11.184], [4.566, 3.825, 11.344], [10.34, 3.844, 9.952], [0.819, 9.331, 6.791], [7.518, 10.555, 14.101], [2.749, 7.837, 8.306], [1.814, 3.294, 6.225], [8.343, 7.358, 9.922], [2.595, 0.952, 12.409], [4.021, 9.297, 12.901], [6.335, 4.943, 13.152], [6.276, 6.058, 12.031], [6.019, 4.172, 6.614], [0.948, 5.666, 8.564], [7.694, 0.063, 10.544], [6.494, 10.097, 9.536], [9.992, 1.498, 7.713], [10.016, 7.958, 12.092], [1.41, 1.772, 5.815], [3.628, 3.719, 10.064], [2.364, 9.515, 6.34], [7.235, 5.285, 6.469], [4.824, 6.789, 12.314], [2.866, 2.272, 10.053], [0.749, 7.744, 9.924], [0.958, 4.345, 11.05], [6.42, 3.89, 14.377], [4.112, 3.984, 8.531], [5.928, 7.349, 8.478], [10.37, 1.303, 6.131], [6.454, 5.699, 10.45], [1.203, 3.034, 11.96], [1.483, 3.366, 7.823], [7.954, 9.359, 11.573], [4.407, 8.509, 10.449], [7.06, 4.47, 15.726], [2.385, 4.768, 10.408], [8.346, 4.826, 5.352], [3.732, 6.234, 18.887], [3.763, 5.685, 22.796], [10.762, 0.434, 22.793], [4.883, 3.462, 14.661], [7.261, 8.212, 22.606], [9.55, 3.422, 16.165], [1.193, 4.011, 14.597], [3.721, 7.947, 20.315], [5.506, 7.005, 20.968], [3.372, 1.078, 18.289], [5.024, 6.975, 16.374], [10.763, 4.211, 24.181], [2.192, 9.527, 20.11], [9.011, 2.917, 24.553], [3.513, 3.156, 19.67], [2.012, 1.548, 23.075], [0.893, 4.007, 19.768], [5.511, 8.169, 24.561], [3.763, 4.209, 24.178], [8.547, 4.454, 19.662], [5.514, 1.546, 23.075], [9.253, 9.6, 20.257], [1.996, 7.07, 21.0], [7.143, 0.447, 19.412], [3.761, 2.958, 22.592], [7.181, 2.598, 20.168], [5.524, 1.684, 20.961], [2.016, 5.357, 24.612], [3.762, 0.431, 22.79], [9.012, 6.803, 23.093], [2.011, 2.917, 24.546], [10.404, 1.458, 14.352], [7.998, 4.053, 17.463], [9.012, 10.614, 24.609], [10.763, 5.687, 22.8], [2.12, 3.236, 18.085], [10.761, 9.466, 24.188], [6.97, 9.372, 20.583], [7.221, 7.974, 19.266], [5.512, 2.916, 24.547], [10.755, 2.962, 22.594], [7.264, 6.054, 20.231], [5.513, 5.356, 24.611], [10.329, 5.656, 19.105], [10.753, 8.214, 22.606], [9.01, 8.171, 24.568], [9.111, 5.814, 17.51], [7.261, 2.96, 22.593], [1.982, 1.513, 21.043], [9.012, 1.55, 23.078], [9.046, 0.42, 18.618], [5.514, 6.798, 23.089], [7.264, 4.209, 24.181], [0.457, 1.188, 18.914], [2.328, 7.224, 16.315], [6.596, 5.626, 18.304], [0.46, 8.506, 20.53], [3.762, 9.465, 24.184], [7.264, 5.685, 22.798], [2.013, 10.612, 24.606], [10.775, 2.367, 20.548], [5.511, 10.612, 24.607], [2.01, 8.171, 24.56], [9.014, 5.358, 24.613], [4.824, 4.467, 18.946], [3.758, 0.998, 20.25], [7.262, 9.464, 24.187], [9.118, 10.057, 16.922], [2.012, 6.8, 23.089], [7.263, 0.432, 22.793], [3.76, 8.21, 22.604], [8.918, 1.772, 20.975], [9.485, 9.91, 14.71], [7.264, 7.424, 17.006], [0.408, 7.532, 18.843], [3.775, 3.873, 17.212], [3.497, 4.512, 13.284], [3.676, 7.176, 17.307], [3.795, 8.647, 18.196], [1.529, 2.062, 16.521], [0.43, 5.96, 15.725], [0.374, 2.714, 15.351], [9.18, 6.706, 20.856], [6.189, 3.04, 18.256], [1.121, 4.929, 17.557], [8.554, 2.336, 18.393], [4.936, 9.665, 20.48], [5.236, 1.076, 13.34], [1.834, 10.067, 17.661], [6.087, 4.36, 20.532], [4.907, 1.957, 16.56]]}, "run_times": ["melt and quench of 2 cells with the learned potential PET-MAD, 64 runs (163 atoms): 3,244 to 5,828 s each on 4 vCPUs (AMD EPYC, Intel Xeon).", "r²SCAN relaxation, 127 runs (163 atoms): 108 to 819 s each on 16 vCPUs (AMD EPYC, Intel Xeon).", "HSE06 single point, 4 runs (163 atoms): 756 to 891 s each on 16 vCPUs (AMD EPYC)."]}